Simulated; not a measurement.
{"formula": "K3PaGe2Se6", "space_group": "C2/m", "property": "effective masses", "method": {"name": "r²SCAN+rVV10 without spin–orbit coupling or phonons, as the bare bands' conductivity masses, averaged over each edge's carriers at 300 K", "program": "The DFT code and BoltzTraP2 26.3.1"}, "notes": ["A carrier's mass is the harmonic mean over directions.", "The distance to the next band is the least at one k-point, among the states within 0.1 eV of the edge.", "A density-of-states mass gives the effective density of states at 300 K, and can lie under the conductivity mass where a band isn't parabolic.", "Values are capped at 50 mₑ. A heavier mass is only rough, and the interpolation's noise can make it far too light.", "In reality an actinide's 5f bands are much changed by spin–orbit coupling and by correlation, which are left out, so the figures for any edge that is made of them are only a rough guide.", "Coordinates of k are in the reciprocal axes of the conventional cell.", "The remaining notes are on the crystal's structure and ground state.", "Few compounds of Pa have been made, so a missing competing phase is likelier than usual.", "The gap in r²SCAN+rVV10 is typically 20 to 30% too narrow, by our tests.", "With spin–orbit coupling a gap in r²SCAN+rVV10 is usually too narrow, so it needn't be nearer the real one than the gap without."], "caution": "Some of these results are doubtful; see the notes after them.", "structure": {"cell": {"a": 7.215, "b": 12.488, "c": 7.801, "beta": 107.88}, "sites": [["K", "2a", 0, 0, 0], ["K", "4g", 0, 0.3285, 0], ["Pa", "2d", 0, 0.5, 0.5], ["Ge", "4h", 0, 0.1657, 0.5], ["Se", "4i", 0.2412, 0, 0.7018], ["Se", "8j", 0.2298, 0.3369, 0.7003]], "relaxed_in": "r²SCAN+rVV10", "starting_structure": "a calculated one from the Alexandria database"}, "values": {"electron_mass_mₑ": "over 50", "electron_masses_by_direction_mₑ": {"at 4° from a": "over 50", "along b": "over 50", "at 4° from the normal to the ab plane": "over 50"}, "electron_density_of_states_mass_mₑ": 21, "effective_density_of_conduction_states_at_300_K_per_cm3": 2.3e+21, "conduction_bottom_at": "zone-boundary point k = (0, 1, 0.5)", "distance_to_the_next_conduction_band_eV": 0.07, "hole_mass_mₑ": 1.1, "hole_masses_by_direction_mₑ": {"along a": 0.72, "along b": 0.75, "normal to the ab plane": "over 50"}, "hole_density_of_states_mass_mₑ": 2.7, "effective_density_of_valence_states_at_300_K_per_cm3": 1.1e+20, "valence_top_at": "zone-boundary point k = (0, 0, 0.5)", "distance_to_the_next_valence_band_eV": 0.52}, "ground_state": {"method": "r²SCAN+rVV10", "program": "dft", "energy_above_hull_meV_per_atom": 31, "magnetic_order": "none"}, "notes_on_the_results": {"notes": ["Electrons, whose edge lies at the zone-boundary point k = (0, 1, 0.5): 68 mₑ at 4° from a, 74 along b and 200 at 4° from the normal to the ab plane, with a harmonic mean of 91. Their density-of-states mass, with all bands and valleys, is 20.5 mₑ. At the edge's own wavevector, the next band lies 0.11 eV higher. Among the states within 0.1 eV of the edge, that vertical distance falls to about 0.07 eV.", "Holes, whose edge lies at the zone-boundary point k = (0, 0, 0.5): 0.72 mₑ along a, 0.75 along b and 500 normal to the ab plane, with a harmonic mean of 1.10. Their density-of-states mass, with all bands and valleys, is 2.67 mₑ. At the edge's own wavevector, the next band lies 0.86 eV lower. Among the states within 0.1 eV of the edge, that vertical distance falls to about 0.52 eV.", "With spin–orbit coupling the valence top is at Γ, so the holes' masses may differ from these."], "on_the_method": {"known_error": "We have no test on bands as narrow as its electrons', whose masses depend strongly on the functional, and whose real carriers often hop as small polarons."}}, "run_times": {"this_property": ["r²SCAN+rVV10 single point with band energies, 5 runs (12 atoms, 30 k-points): from 12 s (bands at 55 k-points) to 48 s (bands at 320 k-points) on 16 vCPUs, summing to 2.5 min.", "r²SCAN+rVV10 single point with band energies (12 atoms, 30 k-points, bands at 1 k-point): 6 s on 4 vCPUs (AMD EPYC).", "BoltzTraP2, band interpolation and Boltzmann transport (12 atoms, 7 bands, 572 irreducible k-points): 6 s on 4 vCPUs (AMD EPYC).", "Together these used 40 vCPU-minutes."]}}